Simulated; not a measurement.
{"formula": "Ag2Au5Zn", "space_group": "I4/mmm", "property": "electric field gradients and quadrupole couplings", "method": {"name": "r²SCAN", "program": "dft", "known_error": "These runs use's own PAW data, which differ from the ground state's."}, "notes": ["The gradients are for atoms at rest. Vzz is the tensor's principal value of largest size. A coupling is the size of eQVzz/h, for the isotope's tabulated quadrupole moment Q (Stone, IAEA, INDC(NDS)-0833, 2021). A site's number counts its element's sites in the structure's order.", "Spin–orbit coupling is left out, which can move the gradients at and beside Au. In our tests it moved some heavy elements' by next to nothing, and Bi's in Bi₂Se₃ by over half."], "caution": "Some of these results are doubtful; see the notes after them.", "structure": {"cell": {"a": 4.059, "c": 16.525}, "sites": [["Ag", "4e", 0, 0, 0.2482], ["Au", "2a", 0, 0, 0], ["Au", "8g", 0, 0.5, 0.122], ["Zn", "2b", 0, 0, 0.5]], "relaxed_in": "r²SCAN", "starting_structure": "a calculated one from the Alexandria database"}, "values": {"sites": {"Ag": {"Vzz_1e21_V_per_m2": -2.0, "asymmetry": 0.0}, "Au1": {"Vzz_1e21_V_per_m2": -11.6, "asymmetry": 0.0, "Vzz_axis": "along c", "isotope": "197Au", "quadrupole_coupling_size_MHz": 153, "highest_NQR_line_MHz": 76.6}, "Au2": {"Vzz_1e21_V_per_m2": -6.56, "asymmetry": 0.46, "Vzz_axis": "at right angles to c", "isotope": "197Au", "quadrupole_coupling_size_MHz": 86.8, "highest_NQR_line_MHz": 44.9}, "Zn": {"Vzz_1e21_V_per_m2": -0.36, "asymmetry": 0.0, "isotope": "67Zn", "quadrupole_coupling_size_MHz": 1.08, "highest_NQR_line_MHz": 0.323}}}, "ground_state": {"method": "r²SCAN", "program": "dft", "energy_above_hull_meV_per_atom": 11, "magnetic_order": "none"}, "notes_on_the_results": {"notes": ["By Löwdin's projections in the DFT code, Au1's d orbitals hold 9.79 electrons, and dxy + dx²−y² − (dxz + dyz)/2 − dz² is +0.01, with z along the axis of Vzz; Au2's d orbitals hold 9.78 electrons, and dxy + dx²−y² − (dxz + dyz)/2 − dz² is +0.01, with z along the axis of Vzz. These counts move charge from anions to cations, so they compare only between sites with like neighbours, and to about 0.03 electron. A positive imbalance makes Vzz more positive, but uneven p orbitals, which aren't counted, often outweigh it.", "The gradient at Au1 and Au2 is less sure than the known error says. Those of linear gold(I) were 11 to 38% too small, and those of square-planar gold(III) up to 1.9 mm/s off, most of all where the measured one is near zero.", "At Ag and Zn, a coarser mesh of k-points may change the gradient by up to a quarter, or by 0.04 × 10²¹ V/m² where it is small."]}, "run_times": {"this_property": ["r²SCAN single point with electric field gradients (8 atoms, 3,087 k-points): 41 s on 4 vCPUs (Intel Xeon).", "r²SCAN single point with electric field gradients on a coarser k-mesh as a check (8 atoms, 1,600 k-points): 39 s on 4 vCPUs (Intel Xeon).", "r²SCAN single point (8 atoms, 675 k-points): 23 s on 4 vCPUs (AMD EPYC).", "Together these used 6.9 vCPU-minutes."]}}